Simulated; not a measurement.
{"formula": "RbNaPtF6", "space_group": "P312", "property": "spin–orbit splittings at the band edges", "method": {"name": "r²SCAN with spin–orbit coupling", "program": "dft", "known_error": "In our tests on 11 semiconductors with no atom heavier than tellurium, r²SCAN's split-off energies were typically 5% under the measured ones (in Carrier and Wei, arXiv:cond-mat/0403409), while its gaps are usually too narrow, and its spin splittings have had only one test against measurement (Sakano et al., arXiv:1205.3005)."}, "notes": ["The bands, and so the gap, were made self-consistent with spin–orbit coupling, with no atom moved.", "Coordinates of k are in the reciprocal axes of the conventional cell.", "The remaining notes are on the crystal's structure and ground state.", "In our tests on compounds of Rh, Ir, Pd, Pt or Au with oxygen or a halogen, the gap in r²SCAN was typically 30 to 50% narrower than HSE06's, which may itself be too wide.", "With spin–orbit coupling a gap in r²SCAN is usually too narrow, so it needn't be nearer the real one than the gap without."], "values": {"r²SCAN_gap_without_the_coupling_eV": 3.41, "r²SCAN_gap_with_the_coupling_eV": 3.1, "valence_top_at": "near k = (0.67, −0.33, 0.33)", "conduction_bottom_at": "near k = (0.67, −0.33, 0.17)", "valence_split_off_energy_eV": 0.69, "valence_spin_splitting_meV": 10, "conduction_spin_splitting_meV": 26}, "structure": {"cell": {"a": 5.686, "c": 5.915}, "sites": [["Rb", "1a", 0, 0, 0], ["Na", "1d", "1/3", "2/3", 0.5], ["Pt", "1f", "2/3", "1/3", 0.5], ["F", "6l", 0.3888, 0.0464, 0.686]], "relaxed_in": "r²SCAN", "starting_structure": "a calculated one from the Alexandria database"}, "ground_state": {"method": "r²SCAN", "program": "dft", "energy_above_hull_meV_per_atom": 26, "magnetic_order": "none"}, "notes_on_the_results": {"notes": ["Without the coupling, the valence edge at L has three levels within 149 meV. With it, the second pair of levels there lies 649 meV lower than the first, and the third 754 meV lower. That fits one threefold level which the crystal field has split, with a split-off energy of 694 meV, though the levels' orbitals weren't examined. The coupling has the reverse of its sign in p orbitals, so papers often give this energy a minus sign.", "Without the coupling, the conduction edge isn't a threefold level that lies clear of the other bands, so it gets no split-off energy.", "Spins at the valence edge: the band's two branches lie 10 meV apart, with their spins along [0 0 1]. The edge is a valley away from the k-points at which time reversal makes them meet, so it has no linear coefficient.", "Spins at the conduction edge: the band's two branches lie 26 meV apart, with their spins along [0 0 1]. The edge is a valley away from the k-points at which time reversal makes them meet, so it has no linear coefficient."]}, "run_times": {"this_property": ["r²SCAN+SOC single point with band energies (9 atoms, 4×4×4 k-mesh, with a search for the band edges over many further k-points): 11 s on 16 vCPUs (AMD EPYC)."]}}